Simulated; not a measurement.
{"material": "C2/m TaAs₂(10-1) on I4/mcm Mo₂B(101)", "family": "joints between two conductors", "design": {"substrate": "Mo2B", "film": "TaAs2", "fit": 1}, "method": "One abrupt interface between two stoichiometric slabs in vacuum, at 0 K, with the film strained to the substrate. Indices are on the axes of each space group's standard setting. Each crystal was relaxed beforehand in r²SCAN+rVV10 in VASP. The learned potential PET-MAD ranked its faces and endings, and with D3 chose the arrangement, and but for magnetic metals and some other magnets set the film's thinning and inner displacements and each slab's far face, which DFT holds as they are. r²SCAN+rVV10 in our DFT code (PAW, 480 eV, dipole correction) relaxed up to 6 Å on each side of the interface, and the same atoms of each slab alone, for up to three pairs of endings. The values are those of the pair with the highest work of separation less the cost of its two cuts, which is the potential's less what the bare slabs gain in DFT.", "check_against_measurements": {"summary": "The works were compared with published values for 30 pairs. The 6 pairs of solid elements, whose values rest on estimated surface energies, were 0.27 J/m² off (root mean square), but the 24 of a metal on a carbide, nitride or boride, mostly measured as liquid drops and then raised by 28% (the median by which the solid metals' calculated surface energies exceed their liquids' measured surface tensions), were 1.3 J/m² too high on average, and their differences hardly beat predicting none (1.15 against 1.26 J/m²). The work functions of 41 faces, nearly all of elements, were 0.31 eV off, and 0.11 eV too low on average. Works between other compounds, and the distance, are unchecked. About a fifth of the library was added after this comparison: most of its magnets, ordered alloys and semimetals, every crystal of over 24 atoms, and those with Pr, Nd or a noble gas.", "properties": {"work of separation": {"bar": "missed, with an error in a change of 1.18 J/m², against a bar of 0.45 and 1.44 for predicting no change", "least_change_taken_as_resolved": "1.45 J/m²"}, "contact potential": {"bar": "missed, with an error in a change of 0.41 eV, against a bar of 0.30 and 0.82 for predicting no change", "least_change_taken_as_resolved": "0.45 eV"}}}, "warnings": ["Nothing tests how far the two crystals would react in time, or whether this interface could be grown. Other faces, endings or oxygen contents can give very different values."], "caution": "Some of these results are doubtful; see the notes after them.", "substrate": {"formula": "Mo2B", "space_group": "I4/mcm", "lattice_lengths_A": [5.533, 5.533, 4.753], "face": "(101)", "cells_in_the_ending": 1, "outer_planes_before_relaxing": "MoB, Mo at 0.6 Å, MoB at 1.9 Å, Mo at 2.4 Å", "on_the_relaxed_bare_face": "each element's outermost atom lies at a depth of 0.0 Å for Mo and 0.3 Å for B", "bare_work_function_eV": 4.11}, "film": {"formula": "TaAs2", "space_group": "C2/m", "lattice_lengths_A": [9.348, 3.406, 7.78], "face": "(10-1)", "cells_in_the_ending": 1, "outer_planes_before_relaxing": "As, As at 0.6 Å, Ta at 1.2 Å, Ta at 1.7 Å", "on_the_relaxed_bare_face": "each element's outermost atom lies at a depth of 0.0 Å for As and 1.2 Å for Ta", "note": "The lattice lengths are the unstrained crystal's, and the bare levels the strained film's.", "bare_work_function_eV": 5.11}, "fit": "4 cells of TaAs₂(10-1) on 6 of Mo₂B(101), with [1-21] along [010], in 121.1 Å² and 222 atoms; the film is strained by +2.1% and +0.0% in the plane and −0.5% along its normal", "values": {"work_of_separation_J_per_m2": 2.94, "shortest_distance_across_A": 2.26, "contact_potential_eV": 1.01}, "standard_errors": {}, "definitions": {"work_of_separation_J_per_m2": "The energy to part the interface into two relaxed slabs, with the film still strained.", "shortest_distance_across_A": "The shortest distance between an atom of the substrate and one of the film.", "contact_potential_eV": "The film's work function less the substrate's, on the bare faces that join."}, "search": ["the learned potential PET-MAD, with D3's dispersion, relaxed 32 placings, and has a work of separation of 3.20 J/m² for this one", "Mo₂B ends, before relaxing and in one cell of its face, in MoB, Mo at 0.6 Å, MoB at 1.9 Å, Mo at 2.4 Å", "TaAs₂ ends, before relaxing and in one cell of its face, in As, As at 0.6 Å, Ta at 1.2 Å, Ta at 1.7 Å"], "other_endings": [], "bonding": "shortest distance across 2.26 Å (As–B, the film's atom first); contacts within 1.17 times their covalent radii and 0.7 Å of both atoms' shortest: As–B 2.5 per nm² at 2.26–2.31 Å, As–Mo 22.3 per nm² at 2.39–3.12 Å, Ta–B 1.7 per nm² at 2.50–2.79 Å, Ta–Mo 5.0 per nm² at 2.65–3.17 Å", "structure": {"cell_A": [[-6.688, 8.817, 0.0], [-7.046, -8.817, 0.0], [0.0, 0.0, 40.32]], "symbols": "Mo B Mo Mo B Mo Mo B Mo Mo B Mo Mo B Mo Mo B Mo Mo B Mo Mo B Mo Mo B Mo Mo B Mo Mo B Mo Mo B Mo Mo B Mo Mo B Mo Mo B Mo Mo B Mo Mo B Mo Mo B Mo Mo B Mo Mo B Mo Mo B Mo Mo B Mo Mo B Mo Mo B Mo Mo B Mo Mo B Mo Mo B Mo Mo B Mo Mo B Mo Mo B Mo Mo B Mo Mo B Mo Mo B Mo Mo B Mo Mo B Mo Mo B Mo Mo B Mo Mo B Mo Mo B Mo Mo B Mo Mo B Mo Mo B Mo As As Ta Ta As As As As Ta Ta As As As As Ta Ta As As As As Ta Ta As As As As Ta Ta As As As As Ta Ta As As As As Ta Ta As As As As Ta Ta As As As As Ta Ta As As As As Ta Ta As As As As Ta Ta As As As As Ta Ta As As As As Ta Ta As As As As Ta Ta As As As As Ta Ta As As As As Ta Ta As As", "substrate_atoms": 126, "positions_from_the_learned_potential_A": [[-6.87, 3.89, 7.22], [-7.12, 1.58, 7.53], [-4.74, 2.23, 7.66], [-5.86, 0.14, 8.84], [-8.1, 0.85, 9.05], [-7.03, 2.87, 9.48], [-4.78, 2.12, 10.64], [-3.68, 4.17, 11.02], [-7.16, 0.37, 11.23], [-7.13, 2.72, 12.46], [-4.84, 3.28, 12.75], [-4.92, 0.92, 13.04], [-7.23, 0.29, 14.24], [-6.04, 2.39, 14.49], [-3.76, 2.92, 14.85], [-5.05, 0.86, 15.98], [-7.35, 1.33, 16.35], [-6.1, 3.49, 16.58], [-3.9, 2.9, 17.94], [-8.38, 0.56, 17.92], [-6.18, 1.01, 18.31], [-12.68, -0.52, 7.22], [-5.88, 5.99, 7.53], [-10.55, -2.18, 7.66], [-4.63, 4.54, 8.84], [-6.86, 5.26, 9.05], [-5.79, 7.27, 9.48], [-10.59, -2.28, 10.64], [-9.49, -0.24, 11.02], [-5.92, 4.78, 11.23], [-5.89, 7.13, 12.46], [-10.65, -1.13, 12.75], [-10.73, -3.49, 13.04], [-6.0, 4.74, 14.26], [-11.84, -2.03, 14.5], [-9.56, -1.53, 14.83], [-10.92, -3.54, 16.09], [-6.19, 5.79, 16.53], [-11.94, -0.98, 16.62], [-9.65, -1.53, 17.84], [-7.2, 5.07, 17.98], [-5.0, 5.64, 18.55], [-3.53, -0.52, 7.22], [-3.77, -2.83, 7.53], [-8.08, 6.64, 7.66], [-9.2, 4.54, 8.84], [-4.75, -3.56, 9.05], [-3.68, -1.54, 9.48], [-8.12, 6.53, 10.64], [-0.34, -0.24, 11.02], [-3.81, -4.04, 11.23], [-3.78, -1.69, 12.46], [-1.49, -1.13, 12.75], [-8.26, 5.33, 13.04], [-3.89, -4.1, 14.28], [-2.68, -2.03, 14.49], [-7.11, 7.3, 14.85], [-8.42, 5.26, 16.07], [-4.05, -3.08, 16.51], [-2.82, -0.98, 16.6], [-7.26, 7.34, 17.89], [-5.04, -3.82, 17.91], [-2.85, -3.4, 18.52], [-9.34, -4.93, 7.22], [-2.54, 1.58, 7.53], [-7.2, -6.59, 7.66], [-1.28, 0.14, 8.84], [-3.52, 0.85, 9.05], [-2.45, 2.87, 9.48], [-7.24, -6.69, 10.64], [-6.15, -4.65, 11.02], [-2.58, 0.37, 11.23], [-2.55, 2.72, 12.46], [-7.31, -5.54, 12.75], [-7.39, -7.9, 13.04], [-2.66, 0.31, 14.25], [-8.5, -6.43, 14.48], [-6.21, -5.92, 14.82], [-7.55, -7.97, 16.0], [-2.84, 1.38, 16.44], [-8.62, -5.38, 16.59], [-6.33, -5.96, 17.7], [-3.9, 0.61, 17.94], [-1.7, 1.11, 18.38], [-8.1, -0.52, 7.22], [-8.35, -2.83, 7.53], [-5.97, -2.18, 7.66], [-7.09, -4.27, 8.84], [-9.33, -3.56, 9.05], [-8.26, -1.54, 9.48], [-6.01, -2.28, 10.64], [-4.91, -0.24, 11.02], [-8.39, -4.04, 11.23], [-8.36, -1.69, 12.46], [-6.07, -1.13, 12.75], [-6.15, -3.49, 13.04], [-8.47, -4.09, 14.27], [-7.25, -2.03, 14.48], [-4.99, -1.52, 14.85], [-6.3, -3.56, 16.06], [-8.63, -3.07, 16.48], [-7.36, -1.02, 16.61], [-5.06, -1.54, 17.93], [-9.66, -3.74, 17.92], [-7.41, -3.37, 18.46], [-4.76, -4.93, 7.22], [-11.69, 1.58, 7.53], [-9.32, 2.23, 7.66], [-10.44, 0.14, 8.84], [-12.67, 0.85, 9.05], [-4.92, -5.95, 9.48], [-9.35, 2.12, 10.64], [-8.26, 4.17, 11.02], [-11.73, 0.37, 11.23], [-5.02, -6.1, 12.46], [-9.42, 3.28, 12.75], [-9.5, 0.92, 13.04], [-11.81, 0.3, 14.26], [-10.6, 2.38, 14.49], [-8.33, 2.92, 14.83], [-9.6, 0.84, 15.98], [-11.95, 1.32, 16.43], [-10.69, 3.41, 16.62], [-8.31, 2.86, 17.75], [-13.03, 0.63, 17.9], [-10.67, 1.01, 18.36], [-7.66, 2.26, 33.1], [-7.8, -2.93, 32.62], [-9.53, -4.78, 31.94], [-9.41, 1.08, 31.41], [-7.71, -0.99, 31.1], [-7.84, -6.05, 30.23], [-9.49, -3.53, 29.6], [-9.44, 0.2, 28.93], [-7.75, -1.78, 28.46], [-4.19, 4.05, 27.88], [-9.37, 2.06, 27.35], [-9.49, -3.02, 26.71], [-7.71, -0.54, 25.99], [-7.83, -5.62, 25.35], [-9.4, 1.21, 24.82], [-9.5, -1.77, 24.28], [-7.78, -3.69, 23.92], [-7.73, -0.02, 23.09], [-9.31, 2.48, 22.49], [-9.61, -2.64, 21.75], [-7.86, -4.53, 21.51], [-11.21, 1.32, 20.95], [-9.49, -0.72, 20.2], [-9.04, -5.33, 19.4], [-4.23, 2.26, 33.1], [-4.37, -2.93, 32.62], [-6.1, -4.78, 31.94], [-5.97, 1.08, 31.41], [-4.28, -0.99, 31.1], [-11.09, 2.77, 30.23], [-6.06, -3.53, 29.6], [-6.01, 0.2, 28.93], [-4.31, -1.78, 28.46], [-7.8, -4.77, 27.88], [-5.93, 2.06, 27.35], [-6.05, -3.02, 26.71], [-4.28, -0.54, 25.99], [-11.09, 3.2, 25.35], [-5.97, 1.21, 24.82], [-6.02, -1.72, 24.33], [-4.3, -3.68, 23.92], [-4.25, -0.04, 23.03], [-5.9, 2.3, 22.22], [-6.07, -2.62, 21.89], [-4.27, -4.49, 21.51], [-7.82, 1.16, 20.53], [-6.19, -0.9, 20.13], [-6.07, -5.18, 19.92], [-7.84, -6.56, 33.1], [-7.62, 5.89, 32.62], [-9.35, 4.04, 31.94], [-2.54, 1.08, 31.41], [-0.85, -0.99, 31.1], [-7.66, 2.77, 30.23], [-9.32, 5.29, 29.6], [-2.57, 0.2, 28.93], [-7.57, 7.04, 28.46], [-4.37, -4.77, 27.88], [-2.5, 2.06, 27.35], [-2.62, -3.02, 26.71], [-0.85, -0.54, 25.99], [-7.65, 3.2, 25.35], [-2.53, 1.21, 24.82], [-2.53, -1.74, 24.24], [-7.55, 5.05, 23.71], [-0.79, -0.04, 23.02], [-2.51, 2.32, 22.27], [-2.49, -2.61, 21.63], [-7.67, 4.14, 21.21], [-4.25, 0.93, 20.36], [-2.7, -1.03, 19.56], [-9.74, 3.1, 19.67], [-11.1, 2.26, 33.1], [-11.23, -2.93, 32.62], [-5.92, 4.04, 31.94], [-12.84, 1.08, 31.41], [-11.15, -0.99, 31.1], [-4.23, 2.77, 30.23], [-5.88, 5.29, 29.6], [-12.87, 0.2, 28.93], [-11.18, -1.78, 28.46], [-7.62, 4.05, 27.88], [-6.11, -6.76, 27.35], [-5.87, 5.8, 26.71], [-11.15, -0.54, 25.99], [-4.22, 3.2, 25.35], [-6.14, -7.61, 24.82], [-5.84, 7.02, 24.23], [-4.17, 5.01, 23.69], [-11.16, -0.08, 23.13], [-6.1, -6.19, 22.61], [-5.81, 5.99, 21.64], [-4.16, 4.07, 21.13], [-7.54, -7.42, 20.73], [-12.46, -0.69, 19.57], [-6.04, 3.32, 19.33]], "relaxed_positions_A": [[-6.87, 3.89, 7.22], [-7.12, 1.58, 7.53], [-4.74, 2.23, 7.66], [-5.86, 0.14, 8.84], [-8.1, 0.85, 9.05], [-7.03, 2.87, 9.48], [-4.78, 2.12, 10.64], [-3.68, 4.17, 11.02], [-7.16, 0.37, 11.23], [-7.13, 2.72, 12.46], [-4.84, 3.28, 12.75], [-4.92, 0.92, 13.04], [-7.22, 0.3, 14.25], [-6.03, 2.39, 14.48], [-3.76, 2.92, 14.87], [-5.03, 0.85, 15.98], [-7.33, 1.33, 16.36], [-6.09, 3.47, 16.61], [-3.88, 2.91, 17.97], [-8.37, 0.54, 17.95], [-6.17, 0.97, 18.32], [-12.68, -0.52, 7.22], [-5.88, 5.99, 7.53], [-10.55, -2.18, 7.66], [-4.63, 4.54, 8.84], [-6.86, 5.26, 9.05], [-5.79, 7.27, 9.48], [-10.59, -2.28, 10.64], [-9.49, -0.24, 11.02], [-5.92, 4.78, 11.23], [-5.89, 7.13, 12.46], [-10.65, -1.13, 12.75], [-10.73, -3.49, 13.04], [-5.99, 4.74, 14.29], [-11.83, -2.01, 14.49], [-9.56, -1.52, 14.84], [-10.9, -3.52, 16.07], [-6.17, 5.8, 16.56], [-11.94, -1.0, 16.66], [-9.65, -1.53, 17.85], [-7.2, 5.08, 17.99], [-5.03, 5.59, 18.61], [-3.53, -0.52, 7.22], [-3.77, -2.83, 7.53], [-8.08, 6.64, 7.66], [-9.2, 4.54, 8.84], [-4.75, -3.56, 9.05], [-3.68, -1.54, 9.48], [-8.12, 6.53, 10.64], [-0.34, -0.24, 11.02], [-3.81, -4.04, 11.23], [-3.78, -1.69, 12.46], [-1.49, -1.13, 12.75], [-8.26, 5.33, 13.04], [-3.88, -4.1, 14.3], [-2.66, -2.02, 14.47], [-7.1, 7.3, 14.88], [-8.39, 5.28, 16.06], [-4.03, -3.06, 16.51], [-2.8, -0.99, 16.59], [-7.27, 7.35, 17.93], [-5.05, -3.83, 17.94], [-2.83, -3.41, 18.5], [-9.34, -4.93, 7.22], [-2.54, 1.58, 7.53], [-7.2, -6.59, 7.66], [-1.28, 0.14, 8.84], [-3.52, 0.85, 9.05], [-2.45, 2.87, 9.48], [-7.24, -6.69, 10.64], [-6.15, -4.65, 11.02], [-2.58, 0.37, 11.23], [-2.55, 2.72, 12.46], [-7.31, -5.54, 12.75], [-7.39, -7.9, 13.04], [-2.64, 0.32, 14.27], [-8.49, -6.42, 14.48], [-6.21, -5.92, 14.84], [-7.52, -7.97, 16.0], [-2.83, 1.37, 16.46], [-8.62, -5.39, 16.63], [-6.36, -6.0, 17.76], [-3.87, 0.6, 17.95], [-1.67, 1.08, 18.39], [-8.1, -0.52, 7.22], [-8.35, -2.83, 7.53], [-5.97, -2.18, 7.66], [-7.09, -4.27, 8.84], [-9.33, -3.56, 9.05], [-8.26, -1.54, 9.48], [-6.01, -2.28, 10.64], [-4.91, -0.24, 11.02], [-8.39, -4.04, 11.23], [-8.36, -1.69, 12.46], [-6.07, -1.13, 12.75], [-6.15, -3.49, 13.04], [-8.46, -4.09, 14.29], [-7.24, -2.03, 14.47], [-4.98, -1.53, 14.86], [-6.29, -3.55, 16.07], [-8.63, -3.07, 16.45], [-7.35, -1.02, 16.61], [-5.06, -1.53, 17.95], [-9.71, -3.76, 17.95], [-7.46, -3.35, 18.43], [-4.76, -4.93, 7.22], [-11.69, 1.58, 7.53], [-9.32, 2.23, 7.66], [-10.44, 0.14, 8.84], [-12.67, 0.85, 9.05], [-4.92, -5.95, 9.48], [-9.35, 2.12, 10.64], [-8.26, 4.17, 11.02], [-11.73, 0.37, 11.23], [-5.02, -6.1, 12.46], [-9.42, 3.28, 12.75], [-9.5, 0.92, 13.04], [-11.8, 0.32, 14.28], [-10.59, 2.39, 14.48], [-8.33, 2.9, 14.85], [-9.58, 0.85, 15.97], [-11.93, 1.31, 16.45], [-10.69, 3.4, 16.63], [-8.32, 2.84, 17.77], [-13.03, 0.61, 17.92], [-10.64, 0.98, 18.39], [-7.58, 2.23, 33.16], [-7.71, -2.95, 32.68], [-9.45, -4.81, 32.01], [-9.32, 1.05, 31.48], [-7.63, -1.02, 31.17], [-7.75, -6.08, 30.29], [-9.41, -3.56, 29.67], [-9.35, 0.18, 29.0], [-7.66, -1.81, 28.52], [-4.1, 4.02, 27.94], [-9.28, 2.03, 27.42], [-9.4, -3.04, 26.77], [-7.63, -0.57, 26.06], [-7.74, -5.64, 25.41], [-9.31, 1.18, 24.89], [-9.39, -1.8, 24.35], [-7.71, -3.75, 23.93], [-7.64, -0.04, 23.15], [-9.21, 2.45, 22.54], [-9.51, -2.68, 21.81], [-7.75, -4.58, 21.5], [-11.09, 1.26, 20.99], [-9.43, -0.75, 20.23], [-8.95, -5.38, 19.42], [-4.14, 2.23, 33.16], [-4.28, -2.95, 32.68], [-6.01, -4.81, 32.01], [-5.88, 1.05, 31.48], [-4.19, -1.02, 31.17], [-11.01, 2.74, 30.29], [-5.97, -3.56, 29.67], [-5.92, 0.18, 29.0], [-4.23, -1.81, 28.52], [-7.71, -4.79, 27.94], [-5.84, 2.03, 27.42], [-5.96, -3.04, 26.77], [-4.19, -0.57, 26.06], [-11.0, 3.17, 25.41], [-5.88, 1.18, 24.89], [-5.93, -1.76, 24.39], [-4.21, -3.71, 23.98], [-4.16, -0.06, 23.1], [-5.83, 2.33, 22.31], [-5.98, -2.64, 21.94], [-4.18, -4.54, 21.57], [-7.74, 1.16, 20.6], [-6.06, -0.86, 20.23], [-5.89, -4.88, 19.82], [-7.75, -6.58, 33.16], [-7.53, 5.86, 32.68], [-9.27, 4.01, 32.01], [-2.45, 1.05, 31.48], [-0.76, -1.02, 31.17], [-7.57, 2.74, 30.29], [-9.23, 5.26, 29.67], [-2.48, 0.18, 29.0], [-7.48, 7.01, 28.52], [-4.28, -4.79, 27.94], [-2.41, 2.03, 27.42], [-2.53, -3.04, 26.77], [-0.76, -0.57, 26.06], [-7.57, 3.17, 25.41], [-2.44, 1.18, 24.89], [-2.45, -1.77, 24.32], [-7.45, 5.03, 23.77], [-0.71, -0.06, 23.1], [-2.44, 2.3, 22.31], [-2.42, -2.62, 21.73], [-7.57, 4.15, 21.27], [-4.18, 0.94, 20.41], [-2.71, -1.09, 19.6], [-9.64, 3.1, 19.75], [-11.01, 2.23, 33.16], [-11.14, -2.95, 32.68], [-5.83, 4.01, 32.01], [-12.75, 1.05, 31.48], [-11.06, -1.02, 31.17], [-4.14, 2.74, 30.29], [-5.79, 5.26, 29.67], [-12.78, 0.18, 29.0], [-11.09, -1.81, 28.52], [-7.53, 4.02, 27.94], [-6.02, -6.78, 27.42], [-5.78, 5.77, 26.77], [-11.06, -0.57, 26.06], [-4.13, 3.17, 25.41], [-6.06, -7.63, 24.89], [-5.74, 7.0, 24.31], [-4.09, 4.99, 23.75], [-11.06, -0.11, 23.2], [-6.02, -6.24, 22.59], [-5.71, 6.02, 21.62], [-4.09, 4.04, 21.22], [-7.52, -7.45, 20.75], [-12.47, -0.73, 19.65], [-5.98, 3.25, 19.4]], "largest_force_eV_per_A": 0.077}, "notes_on_the_results": {"warnings": ["TaAs₂ has few states at its Fermi level, which its faces, strain or doping can therefore move, and it's calculated without spin–orbit coupling."]}, "run_times": ["structure search with the learned potential PET-MAD and D3 (222 atoms): 401 s on 16 vCPUs (Intel Xeon).", "r²SCAN+rVV10 relaxation of a slab in our DFT code, 3 runs (96 to 222 atoms): 191 to 1,483 s each on 16 vCPUs (Intel Xeon).", "r²SCAN+rVV10 single point of a slab in our DFT code (222 atoms): 509 s on 60 vCPUs (Intel Xeon).", "r²SCAN+rVV10 single point of a slab in our DFT code, 2 runs (96 to 126 atoms): 207 to 282 s each on 16 vCPUs (Intel Xeon)."]}